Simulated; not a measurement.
{"formula": "BaAs2O6", "space_group": "C2/c", "property": "point defect", "of": {"defect": "K on Ba's site"}, "method": {"name": "DD-RSH-CAM supercell at one k-point, with the atoms held where r²SCAN left them after a search in PBEsol, and corrected for its size", "program": "VASP 6.6.1, with our DFT code for the band gap and the permittivities, and pydefect 0.10.1 for the correction", "known_error": "Four deep acceptors' levels were 0.4 to 1.2 eV deeper than measured."}, "notes": ["Charges from +1 to −1 were calculated, in a supercell of 72 atoms whose images lie 9.8 Å apart. There, at one mean-value k-point, away from Γ, VASP relaxed ten defect structures with PBEsol, and then, with r²SCAN, the best at each charge that the defect held. A relaxation stops, often at its first step in the second functional, once it is predicted to gain under 4 meV more in the first or 8 meV in the second, and that gain is counted. One that runs out of steps may have up to 50 meV left. The size correction (after Kumagai and Oba) uses a static permittivity of 9.1 to 10.0 by axis.", "VASP then ran DD-RSH-CAM on four of the defect's structures and on the perfect cell, with the atoms held. Those are the states that were stable in r²SCAN or might become so, and the hybrid hasn't tested any other charge. The valence-band top is the perfect cell's highest level, moved by r²SCAN's step from its k-point to the true top, and the gap of 7.2 eV is DD-RSH-CAM's by our DFT code. DD-RSH-CAM's share of exact exchange falls from 100% at short range to 32% at long range, which is the inverse of the crystal's electronic permittivity, and is half way between at 0.3 Å.", "Only the nearest neighbours are listed, so longer bonds may be left out.", "In our tests on nine oxides of Zn, Cd or main-group metals, DD-RSH-CAM's gap was always wider than the measured one, by 0.7 eV on average. So this gap may be too wide, and levels may lie nearer one edge or both than is given.", "The remaining notes are on the crystal's structure and ground state.", "A real form can lie above another if it is made at high pressure or temperature. DFT can also misrank two forms, as r²SCAN puts rutile above anatase, and hcp Co above bcc.", "The gap in r²SCAN is typically 20 to 30% too narrow, by our tests."], "caution": "Some of these results are doubtful; see the notes after them.", "structure": {"cell": {"a": 7.358, "b": 17.848, "c": 4.991, "beta": 128.47}, "sites": [["Ba", "4e", 0, 0.1442, 0.25], ["As", "4e", 0, 0.5344, 0.25], ["As", "4e", 0, 0.6878, 0.25], ["O", "8f", 0.1443, 0.2678, 0.6459], ["O", "8f", 0.1776, 0.4695, 0.6059], ["O", "8f", 0.1834, 0.3844, 0.0374]], "relaxed_in": "r²SCAN", "starting_structure": "a calculated one from the Materials Project"}, "values": {"host_band_gap_eV": 7.16, "stable_charges": [0, -1], "further_charges_may_be_stable": true, "transition_levels": [{"charges": "0/-1", "above_valence_band_eV": 2.2, "below_conduction_band_eV": 4.95}]}, "ground_state": {"method": "r²SCAN", "program": "our DFT code", "energy_above_hull_meV_per_atom": 10, "magnetic_order": "none"}, "notes_on_the_results": {"notes": ["As the Fermi level rises through the gap, the defect's charge goes from 0 to −1. (0/−1) lies 2.20 eV above the valence-band top and 4.95 eV below the conduction-band bottom. No positive state was found to be stable in the gap (but no starting structure put a second hole into the first one's distortion).", "Counting from the valence-band top, the study from r²SCAN's energies, in HSE06's gap of 5.0 eV, has (0/−1) at 1.39 eV. That puts (0/−1) 3.61 eV below HSE06's conduction-band bottom. That study's energy at a charge of 0 isn't plain r²SCAN's, whose self-interaction tends to spread a carrier. The trapped hole's energy is taken from its orbital, as calculated in the same structure without that carrier.", "At a charge of −1, it has 8 O at 2.76 to 2.89 Å, where Ba had 8 O at 2.70 to 2.85 Å. At a charge of 0, with one unpaired electron and 89% of the atoms' spin on two O, it has 8 O at 2.74 to 2.94 Å, where Ba had 8 O at 2.70 to 2.85 Å.", "At a charge of 0, DD-RSH-CAM leaves a force of 1.0 eV/Å, net of any in the perfect cell, on an atom, so that state might gain up to some tenths of an eV by relaxing. With self-interaction taken out, the study in r²SCAN traps a hole 1.39 eV from the valence-band top, at a charge of 0. Methods can differ by half an eV or more on such a carrier, even on one structure.", "The remaining notes are on the crystal's structure and ground state.", "The crystal lies 10 meV per atom above another structure of this formula, one built by analogy with a form of SrAs₂O₆, in space group P6_3/mcm."]}, "run_times": {"this_property": ["Our DFT code, r²SCAN DFPT permittivity and Born charges with their ground state (18 atoms, 36 k-points, further k-points of its own for the field's response): 17 s on 16 vCPUs (AMD EPYC).", "Our DFT code, RPA@r²SCAN dielectric matrix at one q-point with its ground state (18 atoms, 3 k-points, 1,070 empty bands, 150 eV screening cutoff): 24 s on 16 vCPUs (AMD EPYC).", "Our DFT code, DD-RSH-CAM single point (18 atoms, 24 k-points): 54 s on 16 vCPUs (AMD EPYC).", "Our DFT code, r²SCAN single point (18 atoms, 36 k-points): 9 s on 4 vCPUs (AMD EPYC).", "Our DFT code, HSE06 single point (18 atoms, 24 k-points): 38 s on 16 vCPUs (AMD EPYC).", "Our DFT code, r²SCAN single point with band energies (18 atoms, 72 k-points, bands at 4 k-points): 16 s on 4 vCPUs (AMD EPYC).", "Our DFT code, r²SCAN DFPT Γ-point phonons, permittivity and Born charges with their ground state (18 atoms, 36 k-points, further k-points of its own for the field's response): 40 s on 16 vCPUs (AMD EPYC).", "pydefect, finite-size charge corrections, 21 runs: 2 to 3 s each on 4 vCPUs, summing to 46 s.", "Its runs, timed or not, include those on the perfect crystal, and the semilocal search for the defect's structures."]}}